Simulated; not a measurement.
{"formula": "LiNbO3", "space_group": "R-3", "property": "doping limits", "method": {"name": "r²SCAN supercells of the charged native defects, at one k-point, corrected for their size, and set against HSE06's band edges", "program": "VASP 6.6.1, with our DFT code for the band edges and the permittivity, and pydefect 0.10.1 for the correction", "known_error": "Where two crystals' limits differed by 0.75 eV or more, the one with the lower value had reached the higher measured carrier density in 26 of 26 p-type pairs, mostly against three oxides, and 36 of 47 n-type ones, and in wide gaps the limits can be too hopeful by 0.7 eV or more."}, "notes": ["The limits are from vacancies of Li, Nb and O; interstitial Li, Nb and O; the antisites O on Li, O on Nb, Li on O, Nb on O, Nb on Li and Li on Nb. Net charges are in brackets, with any spin. With its electrons paired, each is taken at its usual charges, or, if it has none, at growing charges of both signs, up to one that is too great for it, and beyond 4 only as far as its ions' full charges lead. Unpaired electrons are tried where one of those states has a level for them. A listed state needn't be the defect's stable one anywhere in the gap, and at a high charge may include carriers that the host traps beside it. The supercell has 80 atoms, and its images lie 10.4 Å apart. There, at one mean-value k-point, away from Γ, VASP relaxed 80 defect structures with PBEsol, and then, with r²SCAN, each defect's best at each charge that it held. A relaxation stops, often at its first step in the second functional, once it is predicted to gain under 4 meV more in the first or 8 meV in the second, and that gain is counted. One that runs out of steps may have up to 50 meV left. The size correction (after Kumagai and Oba) uses a static permittivity of 11 to 27 by axis.", "A limit is the Fermi level at which the first of these native defects costs nothing, and says nothing of whether a dopant dissolves or is shallow.", "The remaining notes are on the crystal's structure and ground state.", "A real form can lie above another if it is made at high pressure or temperature. DFT can also misrank two forms, as r²SCAN puts rutile above anatase, and hcp Co above bcc.", "In a wide-gap oxide of Ti, V, Nb, Ta, Mo or W, the gap in r²SCAN is typically 0 to 15% below the measured edge of absorption, by our tests."], "caution": "Some of these results are doubtful; see the notes after them.", "values": {"host_band_gap_eV": 5.5, "p_type_limit_above_valence_band_eV": null, "n_type_limit_below_conduction_band_eV": 0.76, "growth_for_these_limits": "the best for each doping", "are_only_lower_bounds": true}, "structure": {"cell": {"a": 5.209, "c": 14.218}, "sites": [["Li", "6c", 0, 0, 0.1432], ["Nb", "6c", 0, 0, 0.3562], ["O", "18f", 0.0289, 0.3173, 0.2556]], "relaxed_in": "r²SCAN", "starting_structure": "a measured one from the Crystallography Open Database"}, "ground_state": {"method": "r²SCAN", "program": "our DFT code", "energy_above_hull_meV_per_atom": 31, "magnetic_order": "none"}, "notes_on_the_results": {"notes": ["Aligned by the mean electrostatic potential, HSE06's valence-band top lies 0.72 eV below r²SCAN's, and its conduction-band bottom 0.42 eV above r²SCAN's, whose gap is 4.36 eV with the supercell's settings. HSE06 can make a gap this wide too narrow, and both limits too hopeful. In our tests the limits were up to 0.7 eV too hopeful in main-group oxides and nitrides, and the gaps fell shortest in salts, while those of titanates and a tantalate were about right. The chemical potentials are bounded by the crystal's competing phases, calculated in our DFT code with r²SCAN at 0 K, and by O₂ at 1000 K and 1 bar, with free energies from CODATA and the NIST-JANAF tables. Any lower form of its own formula is ignored. These energies put the crystal 4 meV per atom above its competing phases of other formulas, which is within the functional's error, so it is taken as level with them, which narrows the chemical potentials' range or fixes them.", "p-type limit: not settled, since the whole cell rearranged around one form of interstitial Nb (5+), which might pin first. The structures that did settle put it at 2.41 eV or more, counted from the valence-band top into the gap. With the Fermi level at that value, interstitial Li (+) costs nothing. This is with chemical potentials, counted from the elements at 0 K, of −3.02 eV for Li, −7.42 eV for Nb and −1.14 eV for O, in equilibrium with solid Li₃NbO₄ from the Materials Project, solid LiNb₃O₈ from the Materials Project and solid Li₁₇Nb₁₈O₅₄ from the Materials Project.", "In that growth, with the Fermi level at the valence-band top, the formation energies, in the order in which the donors would pin it, are −2.41 eV for interstitial Li (+), −9.15 eV for Nb on Li (4+), −5.50 eV for Nb on Li (3+, spin 1/2), −5.00 eV for Li on O (3+), −3.22 eV for the O vacancy (2+), −7.29 eV for interstitial Nb (5+), −4.77 eV for interstitial Nb (4+, spin 1/2), −7.02 eV for Nb on O (7+), −5.21 eV for Nb on O (6+, spin 1/2), −1.48 eV for Li on O (2+, spin 1/2), −3.15 eV for Nb on O (5+), −0.73 eV for O on Li (4+, spin 1/2), −0.57 eV for Nb on O (4+, spin 1/2), −0.12 eV for O on Li (3+, spin 1), 0.67 eV for O on Li (2+, spin 1/2), 2.35 eV for Nb on O (3+, spin 1), 0.80 eV for the O vacancy (+, spin 1/2), 2.20 eV for Li on O (+), 2.56 eV for O on Li (+), 5.89 eV for Nb on O (2+, spin 1/2), 6.20 eV for O on Nb (2+, spin 3/2), 7.05 eV for O on Nb (+, spin 1) and 9.73 eV for Nb on O (+, spin 1). Interstitial Li (+) has 6 O at 2.08 to 2.13 Å and 2 Li at 2.36 Å.", "n-type limit: 0.76 eV, counted from the conduction-band bottom into the gap. With the Fermi level there, Li on Nb (4−) costs nothing. This is with chemical potentials, counted from the elements at 0 K, of −1.88 eV for Li, −1.72 eV for Nb and −3.42 eV for O, in equilibrium with solid Li₃NbO₄ from the Materials Project, solid LiNb₃O₈ from the Materials Project and solid LiNbO₂ from the Materials Project.", "In that growth, with the Fermi level at the conduction-band bottom, the formation energies, in the order in which the acceptors would pin it, are −3.03 eV for Li on Nb (4−), −2.20 eV for the Nb vacancy (5−), −0.42 eV for the Li vacancy (−), 0.30 eV for Li on Nb (3−, spin 1/2), 0.49 eV for the Nb vacancy (4−, spin 1/2), 0.49 eV for interstitial O (2−), 1.68 eV for O on Nb (5−), 1.06 eV for Li on O (3−), 1.55 eV for O on Li (4−, spin 1/2), 1.51 eV for O on Li (3−), 3.55 eV for O on Nb (4−, spin 1/2), 2.18 eV for Li on O (2−, spin 1/2), 2.27 eV for O on Li (2−, spin 1/2), 4.03 eV for Nb on O (3−), 5.89 eV for O on Nb (3−), 4.36 eV for Nb on O (2−, spin 1/2), 2.23 eV for Li on O (−), 2.65 eV for interstitial O (−, spin 1/2), 4.06 eV for O on Li (−), 8.30 eV for O on Nb (2−, spin 1/2), 5.13 eV for Nb on O (−) and 11.87 eV for O on Nb (−). Where a defect costs more at a greater charge, by these energies it never takes that charge with the Fermi level in the gap. Li on Nb (4−) has 3 O at 1.92 Å, where Nb had 6 O at 1.88 to 2.13 Å (of which 3 O are now 2.50 Å away), and lies 0.3 Å off the site.", "O on Nb (3+) is left out, since it doesn't hold that charge here, and takes electrons from the valence band or from distant atoms. O on Nb (7−) and O on Nb (6−) are left out, since each doesn't hold that charge here, and gives electrons to the conduction band or to distant atoms. Whether a defect holds a charge was tested only in PBEsol or r²SCAN, so a state that is left out might be held with the Fermi level between r²SCAN's band edge and HSE06's. A hole or an electron in a wide orbital that is made of a band's own states is taken to move with that band's edge from r²SCAN to HSE06. The formation energies above include that change, which is 0.42 eV for O on Li (4−, spin 1/2).", "A self-trapped electron in the perfect crystal, which isn't counted here, costs nothing with the Fermi level 0.84 eV below the conduction-band bottom, so by this method it pins the Fermi level there first.", "The remaining notes are on the crystal's structure and ground state.", "The crystal lies 31 meV per atom above another structure of this formula, a measured one (COD 2101175) in space group R3c."]}, "run_times": {"this_property": ["Our DFT code, r²SCAN single point (10 atoms, 98 k-points): 4 s on 4 vCPUs (AMD EPYC).", "Our DFT code, HSE06 single point with band energies (10 atoms, 4×4×4 k-mesh, bands at 3 k-points): 20 s on 16 vCPUs (AMD EPYC).", "Our DFT code, r²SCAN single point with band energies (10 atoms, 196 k-points, bands at 4 k-points): 6 s on 4 vCPUs (AMD EPYC).", "Our DFT code, r²SCAN DFPT Γ-point phonons, permittivity and Born charges with their ground state (10 atoms, 98 k-points, further k-points of its own for the field's response): 13 s on 16 vCPUs (AMD EPYC).", "pydefect, finite-size charge corrections, 132 runs: 2 to 4 s each on 4 vCPUs, summing to 5.8 min.", "Its runs, timed or not, include those on the perfect crystal, and any on an element, but not those behind its hull of competing phases."]}}